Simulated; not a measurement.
{"formula": "TiPtSi", "space_group": "F-43m", "property": "electronic permittivity and Born charges", "method": {"name": "HSE06 perturbation theory, with the ions held, on the structure from r²SCAN", "program": "dft", "known_error": "In our tests of HSE06 on 19 crystals without moments, the electronic permittivity was typically 2% from the measured one, and at worst 35% too low."}, "notes": ["The indices and the reflectance, at normal incidence, hold well below the gap and above the vibrations, and the polarisability is by Clausius and Mossotti's relation.", "The structure's stability wasn't tested in HSE06.", "The values leave out spin–orbit coupling.", "The remaining notes are on the crystal's structure and ground state.", "In an intermetallic compound, boride, carbide or silicide of a transition metal, the gap in r²SCAN can be too wide as well as too narrow.", "With spin–orbit coupling a gap in r²SCAN is usually too narrow, so it needn't be nearer the real one than the gap without."], "caution": "Some of these results are doubtful; see the notes after them.", "structure": {"cell": {"a": 5.868}, "sites": [["Ti", "4a", 0, 0, 0], ["Pt", "4c", 0.25, 0.25, 0.25], ["Si", "4b", 0.5, 0.5, 0.5]], "relaxed_in": "r²SCAN", "starting_structure": "a calculated one from the Alexandria database"}, "values": {"electronic_permittivity": 15.0, "refractive_index": 3.87, "principal_refractive_indices": [3.867, 3.867, 3.867], "birefringence": 0.0, "reflectance_below_the_gap": 0.347, "electronic_polarisability_Å3_per_formula_unit": 9.92, "electronic_permittivity_tensor": [[15.0, 0, 0], [0, 15.0, 0], [0, 0, 15.0]], "born_charges_e": [{"site": "Ti", "mean": 2.99}, {"site": "Pt", "mean": -4.57}, {"site": "Si", "mean": 1.58}]}, "ground_state": {"method": "r²SCAN", "program": "dft", "energy_above_hull_meV_per_atom": 12, "magnetic_order": "none"}, "notes_on_the_results": {"notes": ["Where the gap without exact exchange is narrow or closed, as it is here, HSE06's electronic permittivity can be far off.", "The remaining notes are on the crystal's structure and ground state.", "The crystal lies 12 meV per atom above another structure of this formula, one from the Materials Project in space group Pnma."]}, "run_times": {"this_property": ["HSE06 single point (3 atoms, 5×5×5 k-mesh): 6 s on 16 vCPUs (Intel Xeon).", "HSE06 DFPT permittivity and Born charges with their ground state (3 atoms, 5×5×5 k-mesh, further k-points of its own for the field's response): 20 s on 16 vCPUs (Intel Xeon).", "Together these used 6.9 vCPU-minutes."]}}